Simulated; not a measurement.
{"formula": "MgTiZn2", "space_group": "Fm-3m", "property": "Bader charges", "method": {"name": "r²SCAN, with Bader's analysis of the density", "program": "our DFT code", "known_error": "In our tests on over 100 crystals, our DFT code's and VASP's mean charges of an element differed by 0.01 e in the median, and by about 0.3 e at most, in perchlorates, where our DFT code's match a calculation with all the electrons."}, "notes": ["A Bader charge is not an oxidation state: in a salt it's usually smaller, and in an alloy it also counts how the atoms share the space.", "Our own script averages the atoms' charges, and gives any maximum of the density on a bond between two like atoms of a non-metal or metalloid to those atoms.", "Electrons between the atoms, as in an electride, count as an atom's unless the density has a maximum there."], "caution": "The crystal's structure or ground state is in some doubt; see the notes after the results.", "structure": {"cell": {"a": 6.332}, "sites": [["Mg", "4a", 0, 0, 0], ["Ti", "4b", 0.5, 0.5, 0.5], ["Zn", "8c", 0.25, 0.25, 0.25]], "relaxed_in": "r²SCAN", "starting_structure": "a calculated one from the Open Quantum Materials Database"}, "values": {"mean_charges_e": {"Mg": 1.57, "Ti": 1.08, "Zn": -1.33}, "mean_basin_volumes_Å3": {"Mg": 5.6, "Ti": 12.8, "Zn": 22.5}}, "ground_state": {"method": "r²SCAN", "program": "our DFT code", "energy_above_hull_meV_per_atom": 100, "magnetic_order": "none"}, "repeats": [{"of": "Bader's analysis", "report": ["The program critic2 divided VASP's r²SCAN density of our DFT code's structure among the atoms by Bader's method.", "Bader charges, in e, as each element's mean: Mg +1.53, Ti +1.06 and Zn −1.30."]}], "notes_on_the_results": {"notes": ["The remaining notes are on the crystal's structure and ground state.", "Another structure of this formula, one from Alexandria in space group P4/mmm, lies 40 meV per atom below the crystal."]}, "run_times": {"this_property": ["Our DFT code, r²SCAN single point with Bader charges (4 atoms, 15×15×15 k-mesh): 10 s on 4 vCPUs (Intel Xeon)."]}}